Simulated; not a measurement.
{"formula": "Bi4CdS7", "space_group": "Cm", "property": "orbital make-up of the electronic states", "method": {"name": "r²SCAN+rVV10, with Löwdin's projections of the states", "program": "our DFT code", "known_error": "In our tests on 61 crystals, our DFT code and VASP agreed within 0.05 eV on a centre and 1 point on a share nine times in ten, but another choice of orbitals often changes a share by 10 to 60% of itself, and typically moves a centre by 0.1 eV, or by 0.3 for an early metal's d and 0.7 for a metal's p."}, "notes": ["Our DFT code projects the states on free atoms' orbitals, made orthogonal by Löwdin's method, and our own script averages over energy, so counts and shares are approximate.", "A shell's centre is the mean energy of the middle 80% of its filled states, over all its element's atoms, and its marks are the means around their 10% and 90% points. Its count includes its share of the bonds, so a formally empty shell has one too.", "In our tests against measurement (in arXiv:1505.05245 and arXiv:2007.11150), r²SCAN put the d states of Zn and Cd 1.6 to 3.2 eV too high.", "Energies are from the valence-band top, and states are counted down to −17 eV. A shell may have gaps between its marks, so its centre is a mean and needn't be a level. Weight in a distant band can pull a mark far out, and the centre too.", "The shares of the highest filled and the lowest empty state are means over any states that are degenerate with them. Those within 0.3 eV can differ, since a flatter band nearby can outweigh that state.", "The rest of the states lies in shells that aren't named, such as most elements' outer s, or in no orbital, as between the atoms. Most metals' empty p shells aren't projected on, so their neighbours' counts and shares take in part of that weight.", "These states are calculated without spin–orbit coupling, which would split Bi 6p, and could mix or swap the make-up of the band edges.", "The remaining notes are on the crystal's structure and ground state.", "Without spin–orbit coupling, the gap in r²SCAN+rVV10 of a compound of Pb, Bi or Po can be far wider than the real one, as it is in PbTe and Bi₂Te₃.", "With spin–orbit coupling a gap in r²SCAN+rVV10 is usually too narrow, so it needn't be nearer the real one than the gap without."], "values": {"filled_shells": {"Bi 6s": {"electrons_per_atom": 2.0, "centre_eV": -10.07, "lower_mark_eV": -13.7, "upper_mark_eV": -3.2}, "Bi 6p": {"electrons_per_atom": 2.2, "centre_eV": null, "lower_mark_eV": null, "upper_mark_eV": -1.9}, "Cd 4d": {"electrons_per_atom": 10.0, "centre_eV": -7.96, "lower_mark_eV": -8.1, "upper_mark_eV": -7.8}, "S 3p": {"electrons_per_atom": 4.7, "centre_eV": -2.34, "lower_mark_eV": -5.2, "upper_mark_eV": -0.7}}, "shares_within_0.3_eV_of_the_valence_band_top_percent": {"S 3p": 83, "Bi 6s": 11, "Bi 6p": 3, "Cd 4d": 1, "the rest": 2}, "shares_within_0.3_eV_of_the_conduction_band_bottom_percent": {"Bi 6p": 67, "S 3p": 13, "Bi 6s": 1, "the rest": 19}, "shares_of_the_highest_filled_state_percent": {"S 3p": 83, "Bi 6s": 12, "Bi 6p": 2, "Cd 4d": 1, "the rest": 2}, "shares_of_the_lowest_empty_state_percent": {"Bi 6p": 68, "S 3p": 10, "Bi 6s": 1, "the rest": 21}}, "structure": {"cell": {"a": 13.098, "b": 3.982, "c": 11.919, "beta": 105.36}, "sites": [["Bi", "2a", 0, 0, 0], ["Bi", "2a", 0.1424, 0, 0.4301], ["Bi", "2a", 0.3084, 0, 0.1533], ["Bi", "2a", 0.6599, 0, 0.7474], ["Cd", "2a", 0.894, 0, 0.5678], ["S", "2a", 0.0261, 0, 0.7715], ["S", "2a", 0.2746, 0, 0.6399], ["S", "2a", 0.3455, 0, 0.9448], ["S", "2a", 0.531, 0, 0.5316], ["S", "2a", 0.6598, 0, 0.0376], ["S", "2a", 0.7612, 0, 0.3671], ["S", "2a", 0.9605, 0, 0.2133]], "relaxed_in": "r²SCAN+rVV10", "starting_structure": "a calculated one from the Alexandria database"}, "ground_state": {"method": "r²SCAN+rVV10", "program": "our DFT code", "energy_above_hull_meV_per_atom": 15, "magnetic_order": "none"}, "notes_on_the_results": {"notes": ["Part of Bi 6p lies far down, among the s bands, which pull its lower mark down to −12.4 eV, and can pull its centre too, which comes out at −4.37 eV, so neither is given as a value."]}, "run_times": {"this_property": ["Our DFT code, r²SCAN+rVV10 single point with density of states (12 atoms, 147 k-points, 1,125-point k-mesh for the density of states): 97 s on 16 vCPUs (Intel Xeon)."]}}